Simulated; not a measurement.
{"formula": "Mg5Rh6Si", "space_group": "Cmmm", "property": "Bader charges", "method": {"name": "r²SCAN, with Bader's analysis of the density", "program": "our DFT code", "known_error": "In our tests on over 100 crystals, our DFT code's and VASP's mean charges of an element differed by 0.01 e in the median, and by about 0.3 e at most, in perchlorates, where our DFT code's match a calculation with all the electrons."}, "notes": ["Sites are numbered by element in the order of the structure's list, and are given only where an element's atoms differ by 0.05 e or more.", "A Bader charge is not an oxidation state: in a salt it's usually smaller, and in an alloy it also counts how the atoms share the space.", "Our own script averages the atoms' charges, and gives any maximum of the density on a bond between two like atoms of a non-metal or metalloid to those atoms.", "Electrons between the atoms, as in an electride, count as an atom's unless the density has a maximum there."], "structure": {"cell": {"a": 4.318, "b": 12.912, "c": 6.119}, "sites": [["Mg", "2a", 0, 0, 0], ["Mg", "4i", 0, 0.3323, 0], ["Mg", "4j", 0, 0.3283, 0.5], ["Rh", "4l", 0, 0.5, 0.2685], ["Rh", "8n", 0, 0.1579, 0.2598], ["Si", "2d", 0, 0, 0.5]], "relaxed_in": "r²SCAN", "starting_structure": "a calculated one from the Alexandria database"}, "values": {"mean_charges_e": {"Mg": 1.59, "Rh": -1.42, "Si": 0.58}, "charges_of_unlike_sites_e": {"Rh1": -1.2, "Rh2": -1.53}, "mean_basin_volumes_Å3": {"Mg": 5.0, "Rh": 22.3, "Si": 11.6}}, "ground_state": {"method": "r²SCAN", "program": "our DFT code", "energy_above_hull_meV_per_atom": 0, "magnetic_order": "none"}, "run_times": {"this_property": ["Our DFT code, r²SCAN single point with Bader charges (12 atoms, 540 k-points): 17 s on 16 vCPUs (AMD EPYC)."]}}